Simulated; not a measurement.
{"formula": "HgGa2Br6", "space_group": "C2/c", "property": "relaxed structure and formation energy", "method": {"name": "r²SCAN+rVV10", "program": "our DFT code", "known_error": "On crystals of molecules or chains in our tests, it missed measured formation enthalpies by 0.07 eV per atom and volumes by 3% on average. Its competing phases and elements may have used any of our builds. Put on one zero, their energies agreed within 0.13 meV per atom in nine of ten, but about one magnetic run in fifty ended in another state."}, "notes": ["The values with spin–orbit coupling rest on a further run, with no atom moved. All the others leave it out. In our tests on six compounds, our DFT code and VASP differed by 0.01 eV per atom on average in the coupling's effect on the formation energy.", "The hull is built from a list of measured and predicted phases of these elements, in the same method. Most of those were relaxed by a learned potential and then loosely by DFT, which in a few left the potential's cell as it was.", "A label such as Br1 counts that element's sites, in the structure's order.", "The formation energy is relative to solid Hg, α-Ga and solid Br₂.", "Our list of phases has no other structure of this formula, so none was compared."], "caution": "Some of these results are doubtful; see the notes after them.", "values": {"formation_energy_eV_per_atom": -0.762, "energy_above_hull_meV_per_atom": 51, "cohesive_energy_eV_per_atom": 2.51, "band_gap_eV": 1.07, "gap_is_direct": false, "least_direct_gap_eV": 1.09, "density_g_per_cm3": 4.6, "volume_Å3_per_atom": 32.89, "magnetic_order": "none", "formation_energy_with_spin_orbit_eV_per_atom": -0.751, "band_gap_with_spin_orbit_eV": 1.06, "least_direct_gap_with_spin_orbit_eV": 1.07, "dimensions_of_bonding": 1, "is_polar": false, "nearest_neighbours_Å": {"Ga–Br": 2.26, "Hg–Hg": 3.2}, "neighbours": {"Hg": "2 Hg at 3.20 Å (174° apart)", "Ga": "4 Br (1 at 2.26, 1 at 2.27 and 2 at 2.46 Å) [GaBr₄ tetrahedron, angles 97 to 122°]", "Br1": "1 Ga at 2.27 Å", "Br2": "2 Ga at 2.46 Å (108° apart)", "Br3": "1 Ga at 2.26 Å"}, "shortest_distances_of_other_pairs_Å": {"Ga–Ga": 3.99}, "lowest_mixture_of_other_formulas": [{"formula": "HgGaBr4", "space_group": "P-1", "share_of_atoms": 0.667, "formation_energy_eV_per_atom": -0.8, "structure_is_by_analogy": true}, {"formula": "GaBr2", "space_group": "C2/m", "share_of_atoms": 0.333, "formation_energy_eV_per_atom": -0.838, "structure_is_from": "Alexandria"}], "energy_above_that_mixture_meV_per_atom": 51}, "structure": {"cell": {"a": 16.824, "b": 11.559, "c": 6.394, "beta": 107.77}, "sites": [["Hg", "4e", 0, 0.0075, 0.25], ["Ga", "8f", 0.1659, 0.3966, 0.7532], ["Br", "8f", 0.0917, 0.2465, 0.5581], ["Br", "8f", 0.1116, 0.4201, 0.0677], ["Br", "8f", 0.1929, 0.1009, 0.1368]], "relaxed_in": "r²SCAN+rVV10", "before_relaxation": {"source": "a calculated one from the Alexandria database", "space_group": "C2/c", "cell": {"a": 18.795, "b": 12.563, "c": 6.649, "beta": 107.96}, "sites": [["Hg", "4e", 0, 0.0267, 0.25], ["Ga", "8f", 0.1642, 0.4031, 0.7349], ["Br", "8f", 0.0935, 0.2638, 0.5551], ["Br", "8f", 0.1153, 0.4282, 0.043], ["Br", "8f", 0.2081, 0.0993, 0.1589]]}}, "notes_on_the_results": {"notes": ["DFT reaches this structure both by itself and after a learned potential has taken the relaxation's first steps. No distortion of lower symmetry was looked for, except any that an order of spins or orbitals brings, so the crystal may be unstable against one.", "Through its 4 Br, Ga shares corners with 2 Ga (Ga–Br–Ga 108°). That count leaves out Hg.", "The strongest bonds, judged by their lengths, form chains, and the shortest contact between those is Hg–Br at 3.47 Å.", "No moments survive from a start with parallel spins.", "The band gap is indirect, from the zone-boundary point k = (1, 0, 0) to a point near k = (0.56, 0.38, 0.06). At their nearest, the two edges' k-points lie 0.27 Å⁻¹ apart. The least direct gap lies at a point near k = (1, 0.1, 0). Here k is in the reciprocal axes of the conventional cell.", "At its size, the gap in r²SCAN+rVV10 is typically 20 to 40% too narrow, by our tests, and can be under half the real one."]}, "run_times": {"relaxation_and_ground_state": ["The learned potential PET-MAD, first guess at the structure, which DFT may not use (18 atoms): 12 s on 4 vCPUs (AMD EPYC).", "Our DFT code, r²SCAN+rVV10 single point, 2 runs (18 atoms, spin-polarised): 10 s (18 k-points) and 10 s (12 k-points) on 16 vCPUs (Intel Xeon).", "Our DFT code, r²SCAN+rVV10 single point (18 atoms, 12 k-points): 17 s on 4 vCPUs (Intel Xeon).", "Our DFT code, r²SCAN+rVV10 relaxation, 7 runs (18 atoms): from 6 s (12 k-points, 2 steps) to 33 s (16 k-points, 10 steps) on 16 vCPUs (Intel Xeon), summing to 2.3 min.", "Our DFT code, r²SCAN+rVV10 single point with band energies, 4 runs (18 atoms, 24 k-points): from 8 s (bands at 8 k-points) to 17 s (bands at 42 k-points) on 16 vCPUs (Intel Xeon), summing to 49 s.", "Our DFT code, r²SCAN+rVV10+SOC single point with band energies (18 atoms, 12 k-points, bands at 14 k-points): 21 s on 16 vCPUs (AMD EPYC).", "Together these used 63 vCPU-minutes."]}}